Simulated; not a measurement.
{"formula": "Zn3GaAlSe6", "space_group": "R3", "property": "point defect", "of": {"defect": "N on Se's site", "site": ["Se", "9b", 0.0005, 0.3363, 0.127]}, "method": {"name": "DD-RSH-CAM supercell at one k-point, with the atoms held where r²SCAN left them after a search in PBEsol, and corrected for its size", "program": "VASP 6.6.1, with our DFT code for the band gap and the permittivities, and pydefect 0.10.1 for the correction", "known_error": "Four deep acceptors' levels were 0.4 to 1.2 eV deeper than measured."}, "notes": ["Only the nearest neighbours are listed, so longer bonds may be left out.", "The remaining notes are on the crystal's structure and ground state.", "The gap in r²SCAN is typically 20 to 30% too narrow, by our tests."], "caution": "Some of these results are doubtful; see the notes after them.", "values": {"host_band_gap_eV": 3.12, "stable_charges": [0, -1], "further_charges_may_be_stable": true, "transition_levels": [{"charges": "0/-1", "above_valence_band_eV": 0.68, "below_conduction_band_eV": 2.44}]}, "structure": {"cell": {"a": 6.867, "c": 19.354}, "sites": [["Zn", "9b", 0.0057, 0.3154, 0], ["Ga", "3a", 0, 0, 0.1647], ["Al", "3a", 0, 0, 0.5006], ["Se", "3a", 0, 0, 0.2907], ["Se", "3a", 0, 0, 0.6261], ["Se", "3a", 0, 0, 0.9478], ["Se", "9b", 0.0005, 0.3363, 0.127]], "relaxed_in": "r²SCAN", "starting_structure": "a calculated one, made by putting other elements into a structure from the Materials Project or the Crystallography Open Database and relaxing it with the learned potential PET-OMat"}, "ground_state": {"method": "r²SCAN", "program": "our DFT code", "energy_above_hull_meV_per_atom": 22, "magnetic_order": "none"}, "notes_on_the_results": {"notes": ["Charges from +1 to −1 were calculated, in a supercell of 55 atoms whose images lie 10.2 Å apart. There, at one mean-value k-point, away from Γ, VASP relaxed twelve defect structures with PBEsol, and then, with r²SCAN, the best at each charge that the defect held. A relaxation stops, often at its first step in the second functional, once it is predicted to gain under 4 meV more in the first or 8 meV in the second, and that gain is counted. One that runs out of steps may have up to 50 meV left. The size correction (after Kumagai and Oba) uses a static permittivity of 9.0 to 9.7 by axis. Of three sites it is on the one that is lowest at a charge of −1, by 0.27 and 0.28 eV in PBEsol. Its other charges were started only there, and on another site its levels may differ. Of the four sites that Se has, only three were calculated.", "VASP then ran DD-RSH-CAM on three of the defect's structures and on the perfect cell, with the atoms held. Those are the states that were stable in r²SCAN or might become so, and the hybrid hasn't tested any other charge. The valence-band top is the perfect cell's highest level, moved by r²SCAN's step from its k-point to the true top, and the gap of 3.1 eV is DD-RSH-CAM's by our DFT code. DD-RSH-CAM's share of exact exchange falls from 100% at short range to 16% at long range, which is the inverse of the crystal's electronic permittivity, and is half way between at 0.4 Å.", "As the Fermi level rises through the gap, the defect's charge goes from 0 to −1. (0/−1) lies 0.68 eV above the valence-band top and 2.44 eV below the conduction-band bottom. No positive state was found to be stable in the gap (but no starting structure put a second hole into the first one's distortion).", "Counting from the valence-band top, the study from r²SCAN's energies, in HSE06's gap of 2.6 eV, has (0/−1) at 0.50 eV. That puts (0/−1) 2.08 eV below HSE06's conduction-band bottom. That study's energy at a charge of 0 isn't plain r²SCAN's, whose self-interaction tends to spread a carrier. The trapped hole's energy is taken from its orbital, as calculated in the same structure without that carrier.", "At a charge of −1, it has 1 Al at 1.80 Å, 1 Ga at 1.86 Å and 1 Zn at 1.93 Å, where Se had 1 Al at 2.41 Å, 1 Ga at 2.42 Å and 1 Zn at 2.46 Å, and lies 0.6 Å off the site. At a charge of 0, with one unpaired electron and 77% of the atoms' spin on one N, it has 1 Al at 1.82 Å, 1 Ga at 1.89 Å and 1 Zn at 1.95 Å, where Se had 1 Al at 2.41 Å, 1 Ga at 2.42 Å and 1 Zn at 2.46 Å, and lies 0.6 Å off the site.", "At a charge of 0, DD-RSH-CAM leaves a force of 1.8 eV/Å, net of any in the perfect cell, on an atom, so that state might gain up to some tenths of an eV by relaxing. With self-interaction taken out, the study in r²SCAN traps a hole 0.50 eV from the valence-band top, at a charge of 0. Methods can differ by half an eV or more on such a carrier, even on one structure."]}, "run_times": {"this_property": ["Our DFT code, r²SCAN DFPT permittivity and Born charges with their ground state (11 atoms, 4×4×4 k-mesh, further k-points of its own for the field's response): 50 s on 16 vCPUs (AMD EPYC).", "Our DFT code, RPA@r²SCAN dielectric matrix at one q-point with its ground state (11 atoms, 4 k-points, 1,099 empty bands, 150 eV screening cutoff): 46 s on 16 vCPUs (Intel Xeon).", "Our DFT code, DD-RSH-CAM single point (11 atoms, 50 k-points): 63 s on 16 vCPUs (AMD EPYC).", "Our DFT code, DD-RSH-CAM's screened stand-in single point with band energies (11 atoms, 50 k-points, bands at 2 k-points): 2.1 min on 16 vCPUs (AMD EPYC).", "Our DFT code, r²SCAN single point (11 atoms, 50 k-points): 6 s on 4 vCPUs (AMD EPYC).", "Our DFT code, HSE06 single point with band energies (11 atoms, 50 k-points, bands at 2 k-points): 2.1 min on 16 vCPUs (Intel Xeon).", "Our DFT code, r²SCAN single point with band energies (11 atoms, 81 k-points, bands at 4 k-points): 8 s on 4 vCPUs (AMD EPYC).", "Our DFT code, r²SCAN DFPT Γ-point phonons, permittivity and Born charges with their ground state (11 atoms, 4×4×4 k-mesh, further k-points of its own for the field's response): 84 s on 16 vCPUs (AMD EPYC).", "pydefect, finite-size charge corrections, 20 runs: 2 to 3 s each on 4 vCPUs, summing to 43 s.", "Its runs, timed or not, include those on the perfect crystal, and the semilocal search for the defect's structures."]}}